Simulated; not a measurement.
{"formula": "C12H12CoN10O2", "space_group": "P2_1/c", "property": "orbital make-up of the electronic states", "method": {"name": "r²SCAN+rVV10, with Löwdin's projections of the states", "program": "our DFT code", "known_error": "In our tests on 61 crystals, our DFT code and VASP agreed within 0.05 eV on a centre and 1 point on a share nine times in ten, but another choice of orbitals often changes a share by 10 to 60% of itself, and typically moves a centre by 0.1 eV, or by 0.3 for an early metal's d and 0.7 for a metal's p."}, "notes": ["Our DFT code projects the states on free atoms' orbitals, made orthogonal by Löwdin's method, and our own script averages over energy, so counts and shares are approximate.", "A shell's centre is the mean energy of the middle 80% of its filled states, over all its element's atoms, and its marks are the means around their 10% and 90% points. Its count includes its share of the bonds, so a formally empty shell has one too.", "What a shell has below the lowest energy that is counted, as in the 2s bands of N, O and F, is left out, so its count can be short.", "Energies are from the valence-band top, and states are counted down to −12 eV. A shell may have gaps between its marks, so its centre is a mean and needn't be a level. Weight in a distant band can pull a mark far out, and the centre too.", "The shares of the highest filled and the lowest empty state are means over any states that are degenerate with them. Those within 0.3 eV can differ, since a flatter band nearby can outweigh that state.", "The rest of the states lies in shells that aren't named, such as most elements' outer s, or in no orbital, as between the atoms. Most metals' empty p shells aren't projected on, so their neighbours' counts and shares take in part of that weight.", "The remaining notes are on the crystal's structure and ground state.", "Without a U, the gap in r²SCAN+rVV10 of a compound with moments on an open d shell can be several times too narrow.", "r²SCAN+rVV10 can choose the wrong magnetic order, or give one to a crystal that really has none."], "caution": "The crystal's structure or ground state is in some doubt; see the notes after the results.", "structure": {"cell": {"a": 7.903, "b": 12.684, "c": 7.132, "beta": 98.76}, "sites": [["Co", "2a", 0, 0, 0], ["C", "4e", 0.0766, 0.22, 0.9535], ["C", "4e", 0.2208, 0.169, 0.8874], ["C", "4e", 0.3275, 0.0075, 0.8129], ["C", "4e", 0.3573, 0.2224, 0.8292], ["C", "4e", 0.4658, 0.055, 0.7478], ["C", "4e", 0.4822, 0.1641, 0.7586], ["O", "4e", 0.1446, 0.0105, 0.2729], ["N", "4e", 0.0421, 0.1778, 0.4651], ["N", "4e", 0.0484, 0.6619, 0.4908], ["N", "4e", 0.1083, 0.6742, 0.9708], ["N", "4e", 0.1627, 0.7301, 0.4436], ["N", "4e", 0.2079, 0.063, 0.8827], ["H", "4e", 0.1102, 0.0698, 0.3505], ["H", "4e", 0.1412, 0.5542, 0.8495], ["H", "4e", 0.3109, 0.5775, 0.3115], ["H", "4e", 0.3627, 0.1923, 0.3376], ["H", "4e", 0.4094, 0.7031, 0.7883], ["H", "4e", 0.4378, 0.5074, 0.8046]], "relaxed_in": "r²SCAN+rVV10", "starting_structure": "a measured one from the Crystallography Open Database"}, "values": {"filled_shells": {"Co 3d": {"electrons_per_atom": 7.2, "centre_eV": -1.72, "lower_mark_eV": -4.9, "upper_mark_eV": -0.1}, "C 2p": {"electrons_per_atom": 2.5, "centre_eV": -5.65, "lower_mark_eV": -9.5, "upper_mark_eV": -2.2}, "O 2p": {"electrons_per_atom": 5.1, "centre_eV": -5.17, "lower_mark_eV": -8.7, "upper_mark_eV": -2.4}, "N 2p": {"electrons_per_atom": 3.2, "centre_eV": -4.78, "lower_mark_eV": -9.8, "upper_mark_eV": -2.3}, "H 1s": {"electrons_per_atom": 0.6, "centre_eV": -6.93, "lower_mark_eV": -9.8, "upper_mark_eV": -4.2}}, "shares_within_0.3_eV_of_the_valence_band_top_percent": {"Co 3d": 77, "N 2p": 13, "C 2p": 3, "O 2p": 1, "H 1s": 1, "the rest": 5}, "shares_within_0.3_eV_of_the_conduction_band_bottom_percent": {"Co 3d": 85, "C 2p": 9, "N 2p": 3, "O 2p": 2, "the rest": 1}, "shares_of_the_highest_filled_state_percent": {"Co 3d": 84, "N 2p": 8, "C 2p": 5, "O 2p": 2, "the rest": 2}, "shares_of_the_lowest_empty_state_percent": {"Co 3d": 83, "C 2p": 10, "N 2p": 3, "O 2p": 2, "the rest": 1}}, "ground_state": {"method": "r²SCAN+rVV10", "program": "our DFT code", "energy_above_hull_meV_per_atom": 220, "magnetic_order": "antiferromagnetic", "kind_of_order_is_decided_in_this_method": false}, "notes_on_the_results": {"notes": ["The remaining notes are on the crystal's structure and ground state.", "The magnetic order is undecided, since the lowest states are too close to rank with confidence. The spins lie 7.1 Å or more apart and hardly couple, so they would be paramagnetic at all but the lowest temperatures."]}, "run_times": {"this_property": ["Our DFT code, r²SCAN+rVV10 single point with density of states (74 atoms, 48 k-points, 280-point k-mesh for the density of states, spin-polarised): 5.7 min on 16 vCPUs (AMD EPYC)."]}}